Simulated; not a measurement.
{"formula": "Cu3CdTi4O12", "space_group": "Im-3", "property": "relaxed structure and ground state", "method": {"name": "r²SCAN", "program": "dft", "in_general": "The crystal is relaxed with density functional theory in a plane-wave PAW code, using r²SCAN, a meta-GGA functional, with spin. DFT starts from a learned potential's guess (PET-MAD or PET-OMat) where that lies near the starting structure, and from the starting structure too where the guess goes far. A few collinear magnetic orders are tried wherever a moment survives, and the relaxation keeps the starting symmetry unless such an order lowers it. All this is at 0 K, for perfectly ordered crystals, without zero-point energy, spin–orbit coupling, a Hubbard U or long-range dispersion forces."}, "values": {"volume_Å3_per_atom": 10.07, "density_g_per_cm3": 5.66, "formation_energy_eV_per_atom": -2.333, "cohesive_energy_eV_per_atom": 5.61, "band_gap_eV": 1.22, "least_direct_gap_eV": 1.32, "magnetic_order": "antiferromagnetic", "net_spin_moment_μB_per_formula_unit": 0.0, "largest_atomic_spin_moment_μB": 0.64}, "structure": {"cell": {"a": 7.384}, "sites": [["Cu", "6b", 0, 0.5, 0.5], ["Cd", "2a", 0, 0, 0], ["Ti", "8c", 0.25, 0.25, 0.25], ["O", "24g", 0, 0.1782, 0.3047]], "relaxed_in": "r²SCAN", "starting_structure": "a measured one from the Crystallography Open Database", "before_relaxation": {"space_group": "Im-3", "cell": {"a": 7.39}, "sites": [["Cu", "6b", 0, 0.5, 0.5], ["Cd", "2a", 0, 0, 0], ["Ti", "8c", 0.25, 0.25, 0.25], ["O", "24g", 0, 0.173, 0.306]]}}, "measured": ["Measured at an unlisted temperature: a = 7.390 Å (Izvestiya Akademii Nauk SSSR, Neorganicheskie Materialy 27, 1991, 1991; COD 1536897). The relaxed volume is 0.2% smaller. In the measured cell, the relaxed fractional coordinates put every atom within 0.04 Å of its measured place."], "notes_on_the_results": {"notes": ["Relaxed Cu₃CdTi₄O₁₂: space group Im-3, 20 atoms in the primitive cell, 10.07 Å³ per atom, 5.66 g/cm³", "Neighbours: Cu has 8 O (4 at 1.95 and 4 at 2.78 Å) [CuO₄ square, angles 85 to 95°; 4 more O at 3.27 Å]. Cd has 12 O at 2.61 Å [CdO₁₂ icosahedron]. Ti has 6 O at 1.96 Å [TiO₆ octahedron]. O has 2 Cu at 1.95 and 2.78 Å, 2 Ti at 1.96 Å and 1 Cd at 2.61 Å. The shortest Cu–Ti distance is 3.20 Å, Cd–Ti 3.20 Å, Cu–Cu 3.69 Å, Cu–Cd 3.69 Å and Ti–Ti 3.69 Å.", "Formation energy: −2.333 eV per atom, from fcc Cu (space group Fm-3m), hcp Cd (space group P6_3/mmc), ω-Ti (space group P6/mmm, lower in r²SCAN than its usual form) and O₂ molecules.", "Magnetism: antiferromagnetic, with no net moment. Spins are opposed in all of the Cu–Cu pairs at 3.69 Å and in none at 5.22 Å. The spins form alternating (111) layers, 2.1 Å apart. The moments within atomic spheres, whose radii are about 0.4 of each atom's shortest bond and so grow with it, are Cu ±0.64, O ±0.07 μB.", "This is the lowest state found from five collinear starts. On the structure relaxed from parallel spins, rougher runs with fewer k-points give the states these energies in meV per Cu, by the share of Cu–Cu pairs that are opposed: this order (all at 3.69 Å), −6.8; 1/3 at 3.69 Å, −4.8; parallel, 0; 2/3 at 3.69 Å, +3.8. With the full k-points, and relaxed only where that promised a gain, this state lies 6.8 meV per Cu below parallel spins. This order promised next to none, so its structure is the one to which the parallel start relaxed. The list leaves out the state without moments, which lies at +322.", "Band gap (r²SCAN): 1.22 eV, indirect. The least direct gap is 1.32 eV. That is in the zone of the magnetic cell, which is twice as large as the crystal's primitive cell and folds its bands."]}, "run_times": {"this_calculation": ["r²SCAN single point, 6 runs: from 11 s (20 atoms, 4×4×4 k-mesh, light settings) to 40 s (40 atoms, 32 k-points, spin-polarised, light settings) on 4 vCPUs (Intel Xeon), summing to 2.2 min.", "r²SCAN single point, 2 runs (40 atoms, spin-polarised): 12 s (32 k-points, light settings) and 19 s (108 k-points) on 16 vCPUs.", "r²SCAN relaxation (20 atoms, 5×5×5 k-mesh, spin-polarised, 5 steps): 13 s on 16 vCPUs (AMD EPYC).", "r²SCAN single point with band energies, 2 runs (40 atoms, 108 k-points, spin-polarised): 14 s (bands at 10 k-points) and 35 s (bands at 17 k-points) on 16 vCPUs.", "Together these used 34 vCPU-minutes."]}}